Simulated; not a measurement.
{"material": "amorphous SiO₂/largely crystalline HfO₂ with an oxide layer of 50% Ac and 50% Zr", "family": "dipole layers between amorphous silica and largely crystalline hafnia", "design": {"dopant": "Zr", "codopant": "Ac", "share": 50}, "added_cations_1e14_per_cm2": {"Ac": 3.63, "Zr": 3.63}, "method": "Learned potentials made this structure. NEP89 quenched the two films, and PET-MAD relaxed them, and then, with every mass set to 25 u, melted the middle of the stack at 5000 K, held it at 3200 K for 4.5 ps, cooled it to 1400 K in 9 ps and then to 100 K, and relaxed it. r²SCAN at 500 eV (PAW, Γ point, dipole correction) then relaxed it for up to 12 steps, towards 0.12 eV/Å. Atoms tagged 0 stayed where the potentials put them, and those tagged 2 moved as one body. The undoped stacks' and crystalline oxides' values were calculated beforehand in the DFT code, with the same PAW files. A threshold shift is the vacuum step of a blank, which is the same stack with a layer of HfO₂, less this stack's.", "check_against_measurements": "This method missed its check: for six elements, differences between mean shifts were 0.32 V off, where 0.25 was allowed and predicting no change gives 0.44. That supports a large change's direction, and not its size. The other quantities are unchecked. No measured shift was compared for Ac. No measured shift was compared for Zr.", "limits": "There is no silicon channel, gate metal or fixed charge, and the layer was put at the interface by hand. The potentials have no explicit long-range electrostatics. PET-MAD's energies favour large dipoles more than r²SCAN's do, so it probably exaggerates differences between layers. The slab's free faces can set its gap. The melt's height is fixed by an assumed volume for each oxide, which the added thickness mostly repeats.", "note": "This is one small glass. Its step scatters from glass to glass by 0.6 to 1.2 V, depending on the layer, so only the mean of many is a prediction. A state's shares are as the DFT code divides it among the atoms, and another division would give other shares.", "zero_of_the_shifts": "The blank only adds HfO₂ to HfO₂, which should shift nothing, yet its vacuum step lies 0.26 ± 0.05 V from that of the stack with no layer, for an unknown cause. So the zero of these shifts is unsure by about that much, and those from the blank were mostly more negative than the measured ones.", "threshold_shift_of_all_cells_V": {"mean": -0.488, "standard_error": 0.071, "cells": 126, "mean_from_the_stack_with_no_layer": -0.225}, "r2SCAN": {"vacuum_step_hafnia_less_silica_eV": -0.218, "slab_gap_eV": 3.249, "highest_filled_state_shares": {"O": 0.96, "Si": 0.0, "Hf": 0.04, "Ac": 0.0, "Zr": 0.0}, "lowest_empty_state_shares": {"O": 0.38, "Si": 0.01, "Hf": 0.1, "Ac": 0.04, "Zr": 0.48}, "threshold_shift_V": -1.607, "largest_force_left_eV_per_angstrom": 0.081, "dopants": {"Ac": {"effective_coordination_number": 5.85, "oxygen_bond_angstrom": 2.575, "share_of_its_oxygens_on_Si": 0.44, "share_of_its_oxygens_on_Hf": 0.52}, "Zr": {"effective_coordination_number": 5.18, "oxygen_bond_angstrom": 2.085, "share_of_its_oxygens_on_Si": 0.35, "share_of_its_oxygens_on_Hf": 0.47}}, "Si_O_Si_bridges": 42, "oxygens_on_one_Si": 12, "O_O_bonds": 0}, "structure_from_the_learned_potentials": {"cell_angstrom": [10.5, 10.5, 30.0], "elements": "O Si O O O O O O Si Si O O O Si O O O Si O O Si O O O Si Si O Si Si Si Si O O O O O O Si Si O Si O Si O O O O O Si Si O O O Si O O O Si O O Si O Si O O Si Si O O O O O Hf O O O Hf O O O O O O O O O Hf O Hf O O O O O O O Hf O O O O O Hf O Hf O O O Hf O Hf Hf Hf O O O Hf O Hf Hf O O O Hf Hf O Hf O Hf O O Hf O O O Hf O Hf Hf Hf O Hf O O Ac O Zr O O Ac Zr O Ac O O O O Zr O O O O Ac Zr O O", "tags": "1100001100011111010100011011000110001000100101011100010010010101011010002121112222112222121221221112211112122222121211112112212221221111121221111111111111111111111111", "positions_angstrom": [[0.812, 4.52, 12.018], [0.775, 1.21, 9.542], [7.84, 9.416, 5.941], [8.157, 5.403, 7.73], [1.144, 0.239, 6.187], [3.814, 4.537, 5.928], [6.299, 8.866, 10.758], [6.506, 0.863, 10.078], [5.002, 1.686, 6.463], [2.759, 5.348, 6.89], [5.724, 2.92, 5.717], [5.42, 7.446, 12.979], [4.12, 9.974, 9.853], [3.01, 9.978, 11.047], [9.319, 7.922, 14.566], [9.135, 8.097, 18.418], [7.448, 3.324, 9.238], [10.164, 3.714, 11.234], [1.737, 1.59, 8.309], [3.781, 10.333, 12.434], [8.158, 5.497, 6.102], [0.932, 2.723, 5.989], [3.029, 6.828, 6.309], [9.374, 4.721, 10.193], [0.572, 8.578, 11.77], [9.995, 9.21, 8.993], [10.028, 8.745, 10.524], [2.135, 4.441, 12.969], [6.322, 9.556, 6.507], [4.019, 7.942, 6.925], [8.679, 4.283, 8.78], [5.098, 5.624, 10.33], [0.104, 7.191, 12.458], [1.177, 5.092, 6.789], [6.14, 9.698, 8.124], [0.122, 8.522, 5.944], [1.858, 3.065, 13.853], [4.744, 5.787, 8.787], [5.435, 4.437, 6.172], [9.903, 0.354, 9.042], [9.139, 7.071, 13.216], [5.652, 0.36, 5.846], [0.051, 3.935, 6.567], [5.905, 4.617, 12.542], [9.838, 3.474, 7.962], [5.152, 3.032, 10.419], [8.956, 8.503, 7.98], [1.753, 0.408, 10.572], [2.559, 2.271, 15.089], [6.167, 2.318, 9.383], [4.578, 7.365, 8.361], [5.369, 8.294, 6.093], [9.338, 4.465, 5.613], [6.479, 8.413, 12.326], [8.583, 6.984, 5.702], [2.973, 9.179, 6.834], [0.269, 2.476, 10.383], [1.333, 9.26, 6.791], [5.412, 1.902, 8.008], [3.403, 4.157, 11.953], [9.041, 8.372, 6.358], [2.178, 8.56, 11.395], [1.845, 1.586, 6.69], [8.05, 7.964, 12.355], [5.596, 4.886, 7.734], [4.871, 4.343, 11.321], [5.749, 9.938, 9.679], [3.397, 1.702, 6.28], [0.393, 9.76, 12.873], [3.217, 5.222, 8.473], [0.969, 8.95, 8.348], [6.674, 5.241, 5.473], [6.421, 7.782, 24.101], [1.461, 1.923, 16.262], [10.377, 6.043, 24.474], [4.777, 9.633, 18.661], [0.592, 0.417, 17.238], [1.845, 9.317, 16.965], [2.319, 9.54, 24.521], [5.124, 9.531, 24.47], [2.638, 4.284, 22.697], [10.418, 4.295, 22.511], [3.649, 9.41, 20.778], [8.938, 6.334, 20.835], [2.32, 6.034, 24.515], [7.894, 0.785, 22.71], [6.42, 0.782, 24.097], [7.566, 9.536, 24.527], [10.2, 0.948, 20.351], [10.424, 0.786, 22.514], [9.265, 6.053, 16.514], [10.37, 2.547, 24.465], [2.643, 0.784, 22.706], [4.302, 8.168, 15.72], [5.174, 7.776, 22.512], [7.896, 7.789, 22.716], [5.515, 8.286, 17.312], [6.516, 9.302, 20.748], [3.969, 2.023, 20.74], [5.167, 4.281, 22.505], [2.314, 2.538, 24.516], [5.998, 4.045, 19.604], [4.51, 5.24, 19.069], [1.379, 7.45, 19.476], [5.235, 2.738, 16.828], [10.426, 7.8, 22.521], [3.954, 1.805, 17.926], [7.89, 4.29, 22.704], [3.758, 6.033, 22.988], [7.561, 2.536, 24.516], [9.008, 6.039, 23.0], [1.17, 4.288, 24.094], [5.028, 7.914, 20.442], [5.173, 0.778, 22.51], [2.804, 4.272, 18.988], [5.123, 6.027, 24.466], [8.236, 8.049, 20.125], [9.647, 10.003, 16.254], [2.505, 8.811, 18.887], [8.698, 8.028, 16.477], [5.119, 2.534, 24.463], [5.257, 4.816, 17.167], [6.944, 4.286, 15.173], [1.176, 7.789, 24.104], [1.17, 0.788, 24.099], [6.448, 7.232, 19.128], [3.759, 9.535, 22.993], [7.566, 6.032, 24.525], [9.003, 2.54, 22.991], [1.475, 0.271, 19.156], [10.376, 9.547, 24.485], [3.754, 2.535, 22.986], [9.472, 1.148, 18.314], [7.126, 9.474, 16.8], [5.9, 1.161, 15.691], [5.33, 0.412, 20.278], [6.532, 9.827, 13.233], [6.416, 4.283, 24.093], [2.668, 2.318, 19.368], [9.012, 9.539, 23.005], [2.644, 7.787, 22.709], [7.626, 3.0, 19.399], [4.135, 6.138, 20.836], [8.848, 2.352, 20.851], [8.764, 0.487, 12.784], [8.792, 4.467, 18.658], [7.933, 0.865, 16.598], [2.548, 5.707, 13.874], [7.319, 2.827, 17.28], [4.874, 5.861, 14.672], [7.712, 5.062, 16.98], [8.54, 1.502, 14.839], [2.388, 8.986, 14.54], [9.258, 9.683, 20.799], [6.849, 6.936, 16.41], [6.448, 2.038, 12.99], [3.199, 0.809, 14.699], [7.561, 3.83, 13.376], [3.965, 7.273, 18.476], [9.11, 2.956, 12.245], [6.673, 1.225, 19.161], [0.86, 2.651, 20.11], [0.37, 5.28, 19.975], [5.232, 0.777, 13.766], [8.623, 5.554, 13.282], [3.877, 3.206, 15.395]]}, "structure_after_r2SCAN": {"cell_angstrom": [10.5, 10.5, 30.0], "elements": "O Si O O O O O O Si Si O O O Si O O O Si O O Si O O O Si Si O Si Si Si Si O O O O O O Si Si O Si O Si O O O O O Si Si O O O Si O O O Si O O Si O Si O O Si Si O O O O O Hf O O O Hf O O O O O O O O O Hf O Hf O O O O O O O Hf O O O O O Hf O Hf O O O Hf O Hf Hf Hf O O O Hf O Hf Hf O O O Hf Hf O Hf O Hf O O Hf O O O Hf O Hf Hf Hf O Hf O O Ac O Zr O O Ac Zr O Ac O O O O Zr O O O O Ac Zr O O", "tags": "1100001100011111010100011011000110001000100101011100010010010101011010002121112222112222121221221112211112122222121211112112212221221111121221111111111111111111111111", "positions_angstrom": [[0.845, 4.589, 11.85], [0.77, 1.21, 9.542], [7.84, 9.416, 5.941], [8.157, 5.403, 7.73], [1.144, 0.239, 6.187], [3.814, 4.537, 5.928], [6.313, 8.886, 10.695], [6.455, 0.886, 10.071], [5.002, 1.686, 6.463], [2.759, 5.348, 6.89], [5.724, 2.92, 5.717], [5.202, 7.532, 12.793], [4.094, 9.953, 9.798], [2.981, 9.918, 10.99], [9.136, 8.104, 14.38], [8.99, 8.488, 18.219], [7.448, 3.324, 9.238], [10.156, 3.706, 11.218], [1.737, 1.59, 8.309], [3.753, 10.249, 12.375], [8.158, 5.497, 6.102], [0.932, 2.723, 5.989], [3.029, 6.828, 6.309], [9.355, 4.72, 10.188], [0.528, 8.521, 11.709], [9.995, 9.21, 8.993], [9.969, 8.686, 10.493], [2.079, 4.552, 12.902], [6.322, 9.556, 6.507], [4.019, 7.942, 6.925], [8.679, 4.283, 8.78], [5.134, 5.644, 10.316], [0.03, 7.171, 12.442], [1.177, 5.092, 6.789], [6.14, 9.698, 8.124], [0.122, 8.522, 5.944], [1.744, 3.138, 13.701], [4.744, 5.787, 8.787], [5.435, 4.437, 6.172], [9.903, 0.354, 9.042], [9.051, 7.011, 13.174], [5.652, 0.36, 5.846], [0.051, 3.935, 6.567], [6.053, 4.577, 12.49], [9.838, 3.474, 7.962], [5.103, 3.071, 10.39], [8.956, 8.503, 7.98], [1.745, 0.385, 10.549], [2.486, 2.357, 14.917], [6.147, 2.341, 9.391], [4.578, 7.365, 8.361], [5.369, 8.294, 6.093], [9.338, 4.465, 5.613], [6.415, 8.384, 12.247], [8.583, 6.984, 5.702], [2.973, 9.179, 6.834], [0.283, 2.486, 10.357], [1.333, 9.26, 6.791], [5.412, 1.902, 8.008], [3.502, 4.332, 12.067], [9.041, 8.372, 6.358], [2.129, 8.497, 11.299], [1.845, 1.586, 6.69], [7.881, 7.672, 12.236], [5.596, 4.886, 7.734], [4.946, 4.377, 11.339], [5.729, 9.964, 9.664], [3.397, 1.702, 6.28], [0.421, 9.735, 12.787], [3.217, 5.222, 8.473], [0.969, 8.95, 8.348], [6.674, 5.241, 5.473], [6.152, 8.035, 23.886], [1.381, 2.026, 16.102], [10.109, 6.296, 24.259], [4.612, 9.914, 18.427], [0.407, 0.542, 16.973], [1.569, 9.417, 16.747], [2.05, 9.793, 24.306], [4.855, 9.784, 24.256], [2.369, 4.537, 22.482], [10.15, 4.548, 22.296], [3.427, 9.612, 20.54], [8.694, 6.6, 20.63], [2.051, 6.287, 24.3], [7.625, 1.038, 22.495], [6.151, 1.036, 23.882], [7.297, 9.789, 24.312], [9.962, 1.194, 20.134], [10.156, 1.039, 22.299], [9.131, 6.306, 16.447], [10.101, 2.8, 24.25], [2.375, 1.038, 22.491], [4.256, 8.316, 15.549], [4.906, 8.029, 22.297], [7.628, 8.042, 22.501], [5.395, 8.534, 17.158], [6.283, 9.564, 20.564], [3.682, 2.239, 20.518], [4.898, 4.534, 22.29], [2.045, 2.792, 24.301], [5.607, 4.295, 19.485], [4.149, 5.475, 18.859], [1.176, 7.657, 19.289], [5.091, 3.012, 16.658], [10.158, 8.054, 22.306], [3.857, 2.069, 17.782], [7.622, 4.544, 22.489], [3.489, 6.286, 22.773], [7.292, 2.789, 24.301], [8.74, 6.292, 22.785], [0.901, 4.541, 23.879], [4.828, 8.143, 20.251], [4.904, 1.031, 22.294], [2.478, 4.469, 18.752], [4.854, 6.28, 24.251], [8.043, 8.316, 19.916], [9.407, 10.352, 15.809], [2.278, 9.005, 18.692], [8.534, 8.256, 16.304], [4.85, 2.787, 24.248], [5.023, 5.091, 17.017], [6.735, 4.44, 15.153], [0.907, 8.042, 23.889], [0.902, 1.041, 23.884], [6.291, 7.523, 18.933], [3.491, 9.788, 22.778], [7.297, 6.285, 24.31], [8.735, 2.793, 22.776], [1.282, 0.494, 18.905], [10.107, 9.8, 24.27], [3.486, 2.788, 22.771], [9.317, 1.285, 18.079], [6.996, 9.731, 16.658], [5.79, 1.355, 15.63], [5.096, 0.656, 20.045], [6.569, 9.756, 13.214], [6.147, 4.536, 23.878], [2.416, 2.491, 19.118], [8.744, 9.792, 22.79], [2.376, 8.04, 22.494], [7.279, 3.341, 19.357], [3.867, 6.387, 20.629], [8.637, 2.614, 20.643], [8.841, 0.426, 13.186], [8.492, 4.738, 18.59], [7.743, 1.166, 16.589], [2.364, 5.842, 13.823], [7.117, 3.103, 17.263], [4.776, 5.922, 14.479], [7.547, 5.323, 16.862], [8.341, 2.095, 14.872], [2.332, 8.897, 14.348], [9.015, 9.95, 20.612], [6.74, 7.179, 16.261], [6.395, 1.982, 12.994], [3.151, 0.918, 14.54], [7.624, 3.713, 13.521], [3.784, 7.535, 18.302], [9.154, 2.943, 12.258], [6.541, 1.475, 19.058], [0.649, 2.846, 19.951], [0.131, 5.421, 19.821], [5.187, 0.718, 13.726], [8.71, 5.473, 13.46], [3.734, 3.373, 15.228]]}, "run_times": ["melt and quench of 2 cells with the learned potential PET-MAD, 64 runs (166 atoms): 3,029 to 5,940 s each on 4 vCPUs (AMD EPYC, Intel Xeon).", "r²SCAN relaxation, 128 runs (166 atoms): 300 to 3,095 s each on 16 vCPUs (AMD EPYC, Intel Xeon).", "HSE06 single point, 4 runs (166 atoms): 790 to 1,558 s each on 16 vCPUs (AMD EPYC, Intel Xeon)."]}